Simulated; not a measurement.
{"material": "rutile TiO₂ with 2 Al for Ti and 1 O vacancy in 16 formula units, in the lowest arrangement found, as a (001) film at −2% biaxial strain", "wanted": "its permittivity, soft modes and gap, as a capacitor's dielectric", "series": ["rutile TiO₂ with 2 Al for Ti and 1 O vacancy in 16 formula units, in the lowest arrangement found, as a (hkl) film at −2% biaxial strain: the film's plane changes", "rutile TiO₂ with 2 Al for Ti and 1 O vacancy in 16 formula units, in the lowest arrangement found, as a (001) film under biaxial strain: the strain changes", "rutile TiO₂ with n times 2 Al for Ti and 1 O vacancy, in the lowest arrangement found, as a (001) film at −2% biaxial strain: the share changes"], "method": "Plane-wave PAW DFT in VASP 6.6.1 (a patched build, r10), at 0 K and without spin, in a neutral periodic cell, Ti₁₄Al₂O₃₁. It has a cutoff of 600 eV, mostly the GW potentials, a correction for Pulay stress, and 8 k-points, moved a quarter of a step off Γ. The learned potential PET-MAD relaxed all 44 distinct arrangements of the added and missing atoms, and the film keeps the stress-free cell's. It then searched for distortions from 33 shaken starts, and PBEsol relaxed its lowest minimum. The arrangements had two searches, of which the second and longer favoured symmetric ones, and replaced the first only if PBEsol put it 3 meV per formula unit lower. Each functional relaxed the atoms and the lattice itself, and went on downhill wherever a vibration at Γ was unstable, alone or with a strain, whose stiffness was taken from the learned potential. So only distortions with this cell's period were tried. The film is a bulk cell with no surfaces, which can stretch and shear out of its plane. Its strain is counted from the stress-free cell's lattice in the same functional, with the shear that its dopants' order gives it, and is positive in tension. Force constants are by central differences: along all 138 directions in PBEsol, and along the soft and polar ones (14 in r²SCAN+rVV10 and 14 in the LDA) in the others, with PBEsol's between the rest. Optical permittivities and Born charges are by perturbation theory, which VASP doesn't have for meta-GGAs. So each permittivity that is labelled r²SCAN+rVV10 has that functional's structure and forces, but PBEsol's optical part and Born charges on that structure. For fields of 1 MV/cm, the atoms are relaxed at fixed strain under the field's forces on their zero-field Born charges, with the symmetry that the field leaves. Gaps are on a finer mesh through Γ. A hybrid's is for the r²SCAN+rVV10 structure, as PBEsol's gap there plus the hybrid's change from it on a coarse mesh. The dielectric-dependent hybrid is PBE0 with its share of exact exchange set to 1 over PBEsol's mean optical permittivity there.", "definitions": "Permittivities are relative and at fixed strain, for one domain with classical ions at 0 K, and have no part from moving walls, hopping defects or carriers. a, b and c are the conventional axes of the ideal rutile structure, as this cell deforms them. Where it shears them, values along a, b and c are along the three perpendicular directions that lie nearest to them. A mean is a third of the trace. A numerical range is for every force constant being 0.1 eV/Å² stiffer or softer, and a permittivity is given as over a value where a direction that carries a dipole is too flat to resolve. The permittivity between two fields is the change in electric displacement over the change in field, each applied to the relaxed cell. An axis's soft mode is the lowest transverse vibration that gives at least a tenth of the ions' permittivity along it, or else the one that gives most. Where several give about a tenth, a slight change in the forces can change which that is. Even with no strain, a film's plane can split equal vibrations, and so their share. A negative frequency is an imaginary one. A polar distortion is one that allows a polarisation which the ions on their ideal sites wouldn't, and may be only a dopant's off-centring. Shifts are from the nearest ideal sites, less the anions' mean shift. Their polarisation has no part from the electrons, and includes that of the atoms that move around a dopant or vacancy, which isn't ferroelectricity. Space groups hold within 0.012 Å, and coordinations are Hoppe's effective ones. A cell's framework is the bonds of the cations on Ti's sites, up to 1.3 times each one's mean length. The cell counts as its phase while it keeps most of the ideal framework's bonds, gains few others, and keeps roughly its shape, so it may be tilted, distorted, or rebuilt around a dopant.", "known_errors": ["Against measurements, where the first method is judged by marks that were set beforehand. In these checks alone, a cell with any polar distortion counts as having a 1/ε of 0, since none of the measured crystals is ferroelectric.", "1/ε of rutile, anatase, SnO₂ and GeO₂ at room temperature, in r²SCAN+rVV10, PBEsol and the LDA: 7 values are off by a mean 27%, 31% and 21%, or with signs −23%, −31% and −19% (mark 20%). That misses.", "1/ε of rutile, titanates and BaZrO₃ under 50 K, in r²SCAN+rVV10, PBEsol and the LDA: 6 values are off by a mean 32%, 49% and 31%, or with signs −27%, −49% and −2.7% (mark 20%). That misses.", "1/ε between undoped oxides or their axes, in r²SCAN+rVV10, PBEsol and the LDA: 20 changes are off by 23%, 24% and 26% of their mean size (mark 50%); the sign is right in 20, 20 and 20 of 20 (mark 80%). That passes. Scored again afterwards, with each polar cell's own permittivity: 20 changes are off by 24%, 26% and 26% of their mean size; the sign is right in 20, 19 and 20 of 20.", "1/ε with doping or alloying, in rutile, perovskites and MgO, where Al in rutile has only a sign, in r²SCAN+rVV10, PBEsol and the LDA: 7 changes are off by 132%, 122% and 136% of their mean size (mark 50%); the sign is right in 8, 5 and 7 of 10 (mark 80%). That misses. Scored again afterwards, with each polar cell's own permittivity: 7 changes are off by 62%, 72% and 63% of their mean size; the sign is right in 8, 6 and 7 of 10.", "Anatase's soft mode under strain, with no measurement on strained rutile, in r²SCAN+rVV10, PBEsol and the LDA: 3 changes are off by 113%, 121% and 62% of their mean size (mark 50%); the sign is right in 3, 3 and 3 of 3 (mark 100%). That misses.", "SrTiO₃'s permittivity between ±1 MV/cm at room temperature, from a fit that is probably extrapolated, and which of two directions in rutile a field lowers more, in r²SCAN+rVV10, PBEsol and the LDA: 1 value is off by 39%, 54% and 17%, or with signs 39%, 54% and 17% (mark 30%); the sign is right in 1, 1 and 1 of 1 (mark 100%). That misses.", "Undoped oxides' soft modes at room temperature, in r²SCAN+rVV10, PBEsol and the LDA: 11 values are off by a mean 17%, 27% and 15%, or with signs −14%, −27% and −9% (mark 15%). That misses.", "Lattice constants from rutile to RuO₂, IrO₂ and SnO₂, in r²SCAN+rVV10, PBEsol and the LDA: 6 changes are off by 10%, 17% and 16% of their mean size (mark 20%); the sign is right in 6, 6 and 6 of 6 (mark 100%). That passes.", "Undoped oxides' lattice constants at room temperature, in r²SCAN+rVV10, PBEsol and the LDA: 12 values are off by a mean 0.2%, 0.3% and 1.2%, or with signs −0.2%, −0.3% and −1.2% (mark 0.5%). That passes.", "Undoped oxides' optical permittivity, which for the first method is PBEsol's on its structure, in r²SCAN+rVV10, PBEsol and the LDA: 7 values are off by a mean 15%, 16% and 15%, or with signs 15%, 16% and 15% (mark 10%). That misses.", "Undoped oxides' gaps, mostly optical ones, in HSE06, the dielectric-dependent hybrid, r²SCAN+rVV10, PBEsol and the LDA: 18 values are off by a mean 8%, 6%, 29%, 42% and 40%, or with signs −2.6%, 3.0%, −29%, −42% and −40% (mark 10%); 11 changes are off by 38%, 20%, 38%, 48% and 43% of their mean size (mark 50%); the sign is right in 10, 11, 10, 9 and 10 of 11 (mark 80%). That passes.", "Undoped rutile TiO₂ is much too soft here. Its permittivity in r²SCAN+rVV10 is about 270 along a and 440 along c, against a measured 90 and 167 at room temperature, and 115 and 251 at 4 K (Samara and Peercy). So it probably turns polar too readily with strain or dopants. In PBEsol even the stress-free crystal distorts, by its vibration at (½, ½, ¼), which the real one doesn't.", "A ferroelectric cell's permittivity is that of one frozen domain. So a dopant or strain that makes it more polar can lower it here, and yet raise it at room temperature, by bringing the Curie point nearer. No such permittivity has a check against measurements.", "A finer k-mesh moved a soft mode's force constant by up to 0.1 eV/Å² in rutile, anatase and SrTiO₃, which is about 3% of a permittivity of 100, and 30% of one of 1,000. Equivalent axes can differ by as much. Four cases were repeated whole on finer meshes, which moved their gaps by under 1%.", "In the first 63 repeats in Quantum ESPRESSO, with other potentials, PBEsol's 1/ε differed by a median 3%. Soft crystals differed more: KTaO₃'s permittivity was about 330 here and 2,500 there, and BaO's 109 and 75.", "A doped cell is one arrangement, and not an average over them. So the arrangement, and the cell's shape, can decide the sign of a change, and of a trend with the share.", "The learned potential slightly favours polar forms. Of the first 135 cells that were searched again from another seed, two ended lower, by 1 and 4 meV per formula unit. "], "doubts": ["Some of these results are doubtful; see the notes after them."], "principal_static_permittivities": {"r²SCAN+rVV10": [57.5, 78.9, 336], "LDA": [58.2, 73.1, 270]}, "optical_permittivity_along_a_b_c": {"LDA": [6.42, 6.42, 7.7]}, "soft_mode_along_a_b_c_per_cm": {"r²SCAN+rVV10": [92, 92, 56], "LDA": [90, 90, 63]}, "its_share_of_the_ions'_permittivity": {"r²SCAN+rVV10": [0.28, 0.28, 0.56], "LDA": [0.24, 0.24, 0.14]}, "gap_eV": {"r²SCAN+rVV10": 2.35, "LDA": 1.94, "HSE06": 3.56, "dielectric-dependent hybrid": 3.33}, "dielectric-dependent_hybrid's_share_of_exact_exchange": 0.147, "space_group": {"r²SCAN+rVV10": "Fmm2, whose arrangement is itself polar", "PBEsol": "Cm, with a polar distortion", "LDA": "Fmm2, whose arrangement is itself polar"}, "a_b_c_A": {"r²SCAN+rVV10": [4.477, 4.477, 2.981], "LDA": [4.446, 4.446, 2.954]}, "angles_deg": {"r²SCAN+rVV10": [90.0, 90.0, 88.9], "LDA": [90.0, 90.0, 88.9]}, "volume_per_formula_unit_A3": {"r²SCAN+rVV10": 29.87, "LDA": 29.18}, "polarisation_of_the_ions'_shifts_by_formal_charges_uC_per_cm2": {"r²SCAN+rVV10": 7.4, "LDA": 7.5}, "as_a_film": {"normal_along_a_b_c": [0.0, 0.0, 1.0], "energy_over_the_stress-free_cell_meV_per_formula_unit": {"r²SCAN+rVV10": 26.5, "LDA": 26.0}}, "what_explains_them_in_r²SCAN+rVV10": {"by_element": {"Al": {"shortest_bond_A": 1.866, "coordination": 6.0, "largest_shift_A": 0.06}, "Ti": {"shortest_bond_A": 1.752, "coordination": 5.6, "largest_shift_A": 0.41}, "O": {"largest_shift_A": 0.21}}, "framework's_bonds": {"ideal": 93, "lost": 0, "new": 0}, "cations_on_the_sites_beside_each_anion_vacancy": ["Ti Ti Ti"], "valence_edge": {"elements'_shares": {"O": 0.99}}, "conduction_edge": {"elements'_shares": {"Ti": 0.96}}}, "changes": {"from": "rutile TiO₂ with 2 Al for Ti and 1 O vacancy in 16 formula units, in the lowest arrangement found, as a (001) film at 0% biaxial strain", "the gap, in eV": {"r²SCAN+rVV10": 0.04, "LDA": 0.01, "HSE06": 0.05, "dielectric-dependent hybrid": 0.03, "methods_agree_on_the_sign": "no"}}, "r²SCAN+rVV10_structure": {"cell_A": [[4.519, 4.519, 5.963], [4.519, 4.519, -5.963], [-4.434, 4.434, -5.963]], "fractional_positions": {"Al": "0.1249 0.3667 0.0000; 0.3667 0.1249 0.0000", "Ti": "0.0074 0.0074 0.0000; 0.1204 0.8728 0.4970; 0.0016 0.4894 0.5122; 0.3699 0.6234 0.4970; 0.2456 0.2456 0.5000; 0.6234 0.3699 0.5030; 0.4894 0.0016 0.4878; 0.8728 0.1204 0.5030; 0.2703 0.7611 0.0000; 0.6327 0.9194 0.0000; 0.4761 0.4761 0.0000; 0.9194 0.6327 0.0000; 0.7611 0.2703 0.0000; 0.7456 0.7456 0.5000", "O": "0.0949 0.0949 0.5000; 0.2224 0.2730 0.6996; 0.4723 0.0171 0.7034; 0.0171 0.4723 0.2966; 0.1198 0.5886 0.0000; 0.2730 0.2224 0.3004; 0.1496 0.1496 0.0000; 0.3390 0.3390 0.0000; 0.5886 0.1198 0.0000; 0.0265 0.9651 0.8067; 0.2932 0.7251 0.8060; 0.1509 0.6481 0.5028; 0.3388 0.8506 0.4882; 0.5311 0.4871 0.8060; 0.2198 0.7718 0.1933; 0.3993 0.3993 0.5000; 0.5949 0.5949 0.5000; 0.7718 0.2198 0.8067; 0.4871 0.5311 0.1940; 0.6481 0.1509 0.4972; 0.8506 0.3388 0.5118; 0.7251 0.2932 0.1940; 0.9651 0.0265 0.1933; 0.7206 0.7689 0.7034; 0.9726 0.5228 0.6996; 0.5228 0.9726 0.3004; 0.4040 0.9120 0.0000; 0.7689 0.7206 0.2966; 0.8409 0.8409 0.0000; 0.9120 0.4040 0.0000; 0.8993 0.8993 0.5000"}}, "notes_on_the_results": {"doubts": ["In PBEsol a vibration that carries a dipole is so soft that the static permittivity normal to the film is uncertain by more than 20%.", "The functionals differ more than twofold on the static permittivity normal to the film.", "The cell has a polar distortion in PBEsol but not in r²SCAN+rVV10 and the LDA, so their static permittivities may lie on opposite sides of a polar instability.", "In PBEsol a field of 1 MV/cm seems to switch the cell to another polarisation or form, which may even lie slightly lower, so the permittivity between the fields includes that jump, and may not be reversible.", "In r²SCAN+rVV10, PBEsol and the LDA the cell is polar, so its permittivity may be a frozen ferroelectric's, and far from that at room temperature."]}, "run_times": ["a search with the learned potential PET-MAD, 2 runs (47 atoms): 135 to 302 s each on 16 vCPUs (AMD EPYC).", "a search with the learned potential PET-MAD (47 atoms): 489 s on 32 vCPUs (AMD EPYC).", "PBEsol relaxation in VASP, 7 runs (47 atoms): 439 to 1,036 s each on 32 vCPUs (AMD EPYC, Intel Xeon).", "PBEsol forces on displaced atoms in VASP, 26 runs (47 atoms): 868 to 2,629 s each on 32 vCPUs (AMD EPYC, Intel Xeon).", "r²SCAN+rVV10 relaxation in VASP, 4 runs (47 atoms): 1,575 to 3,088 s each on 32 vCPUs (AMD EPYC).", "PBEsol permittivity and Born charges by perturbation theory in VASP, 3 runs (47 atoms): 2,756 to 4,740 s each on 32 vCPUs (AMD EPYC, Intel Xeon).", "r²SCAN+rVV10 forces on displaced atoms in VASP, 10 runs (47 atoms): 873 to 1,734 s each on 32 vCPUs (AMD EPYC, Intel Xeon).", "r²SCAN+rVV10 relaxation under constant forces in VASP, 2 runs (47 atoms): 1,649 to 2,803 s each on 32 vCPUs (AMD EPYC, Intel Xeon).", "r²SCAN+rVV10 levels on a fine mesh in VASP (47 atoms): 1,434 s on 32 vCPUs (AMD EPYC).", "PBEsol relaxation under constant forces in VASP, 3 runs (47 atoms): 437 to 1,264 s each on 32 vCPUs (AMD EPYC).", "PBEsol levels on a fine mesh in VASP, 3 runs (47 atoms): 510 to 780 s each on 32 vCPUs (AMD EPYC).", "LDA relaxation in VASP, 2 runs (47 atoms): 993 to 1,046 s each on 32 vCPUs (AMD EPYC).", "LDA forces on displaced atoms in VASP, 5 runs (47 atoms): 435 to 1,333 s each on 32 vCPUs (AMD EPYC).", "LDA permittivity and Born charges by perturbation theory in VASP (47 atoms): 1,864 s on 32 vCPUs (AMD EPYC).", "LDA relaxation under constant forces in VASP (47 atoms): 962 s on 32 vCPUs (AMD EPYC).", "LDA levels on a fine mesh in VASP (47 atoms): 634 s on 32 vCPUs (AMD EPYC).", "HSE06 single point in VASP, 2 runs (47 atoms): 1,361 to 1,633 s each on 32 vCPUs (AMD EPYC, Intel Xeon).", "dielectric-dependent hybrid single point in VASP (47 atoms): 1,120 s on 32 vCPUs (AMD EPYC)."]}